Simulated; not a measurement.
{"formula": "Ni2SiO4", "space_group": "Fd-3m", "property": "relaxed structure and ground state", "method": {"name": "r²SCAN", "program": "dft", "in_general": "The crystal is relaxed with density functional theory in a plane-wave PAW code, using r²SCAN, a meta-GGA functional, with spin. DFT starts from a learned potential's guess (PET-MAD or PET-OMat) where that lies near the starting structure, and from the starting structure too where the guess goes far. A few collinear magnetic orders are tried wherever a moment survives, and the relaxation keeps the starting symmetry unless such an order lowers it. All this is at 0 K, for perfectly ordered crystals, without zero-point energy, spin–orbit coupling, a Hubbard U or long-range dispersion forces."}, "structure": {"origin_choice": 2, "cell": {"a": 8.04}, "sites": [["Ni", "16c", 0, 0, 0], ["Si", "8b", 0.375, 0.375, 0.375], ["O", "32e", 0.2561, 0.2561, 0.2561]], "relaxed_in": "r²SCAN", "starting_structure": "a measured one from the Crystallography Open Database", "before_relaxation": {"space_group": "Fd-3m", "origin_choice": 2, "cell": {"a": 8.045}, "sites": [["Ni", "16c", 0, 0, 0], ["Si", "8b", 0.375, 0.375, 0.375], ["O", "32e", 0.2561, 0.2561, 0.2561]]}}, "values": {"volume_Å3_per_atom": 9.28, "density_g_per_cm3": 5.35, "formation_energy_eV_per_atom": -1.958, "cohesive_energy_eV_per_atom": 5.58, "band_gap_eV": 2.64, "least_direct_gap_eV": 2.67, "magnetic_order": "antiferromagnetic", "net_spin_moment_μB_per_formula_unit": 0.0, "largest_atomic_spin_moment_μB": 1.65}, "measured": ["Measured at 293 K: a = 8.045 Å (Yamanaka, Physics and Chemistry of Minerals, 1986; COD 9005817). That crystal was made under high pressure. The relaxed volume is 0.2% smaller. In the measured cell, the relaxed fractional coordinates put every atom within 0.01 Å of its measured place."], "notes_on_the_results": {"notes": ["Relaxed Ni₂SiO₄: space group Fd-3m, 14 atoms in the primitive cell, 9.28 Å³ per atom, 5.35 g/cm³", "Neighbours: Ni has 6 O at 2.06 Å [NiO₆ octahedron]. Si has 4 O at 1.66 Å [SiO₄ tetrahedron]. O has 1 Si at 1.66 Å and 3 Ni at 2.06 Å. The shortest Ni–Ni distance is 2.84 Å, Ni–Si 3.33 Å and Si–Si 3.48 Å.", "Formation energy: −1.958 eV per atom, from ferromagnetic fcc Ni (space group Fm-3m), Si (space group Fd-3m) and O₂ molecules.", "Magnetism: antiferromagnetic, with no net moment. Spins are opposed in 1/3 of the Ni–Ni pairs at 2.84 Å. The spins form (100) layers 2.0 Å apart, two up and two down. The moments within atomic spheres, whose radii are about 0.4 of each atom's shortest bond and so grow with it, are Ni ±1.65; O ±0.12 and ±0.04 μB.", "This is the lowest state found from seven collinear starts. On the structure relaxed from parallel spins, rougher runs with fewer k-points give the states these energies in meV per Ni, by the share of Ni–Ni pairs that are opposed: this order (1/3 at 2.84 Å and 2/3 at 4.92 Å), −3.6; 1/4 at 2.84 Å and half at 4.92 Å, −2.5; parallel, 0; 2/3 at 2.84 Å and 1/3 at 4.92 Å, +1.9. With each relaxed and with the full k-points, this state lies 3.6 meV per Ni below parallel spins. The list leaves out further states, from +9.6 up.", "Band gap (r²SCAN): 2.64 eV, indirect. The least direct gap is 2.67 eV. That is in the zone of the magnetic cell, which is twice as large as the crystal's primitive cell and folds its bands."]}, "run_times": {"this_calculation": ["r²SCAN single point, 11 runs: from 3 s (14 atoms, 4×4×4 k-mesh, light settings) to 96 s (28 atoms, 216 k-points, spin-polarised) on 4 vCPUs, summing to 3.1 min.", "r²SCAN relaxation, 2 runs (spin-polarised, 4 steps): 9 s (14 atoms, 4×4×4 k-mesh) and 44 s (28 atoms, 216 k-points) on 4 vCPUs.", "r²SCAN single point with band energies, 2 runs (28 atoms, 216 k-points, spin-polarised): 20 s (bands at 6 k-points) and 33 s (bands at 43 k-points) on 16 vCPUs (AMD EPYC).", "Together these used 30 vCPU-minutes."]}}